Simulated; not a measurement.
{"series": "ZrO2 with 2n Y on cation sites and n anion vacancies, in a cell of 32 formula units, as a (111) film at -2% strain", "what_changes": "the number n", "about": "These values are gathered from the members' own records, and the series may have further members that aren't given here. A pair of members is compared in the methods that have both. The methods disagree on it if two put it in opposite orders, each by more than any stated margin, and it's otherwise too close to tell if one is within that margin. Signs are counted likewise. A percentage is null where the mean size is within the margin. Agreement between methods doesn't show that they're right.", "quantities": [{"quantity": "the tetragonal (P4₂/nmc) phase's energy over that of the polar phase in the film's named orientation, in meV per formula unit"}, {"quantity": "the best-oriented polar phase's energy over that of the polar phase in the film's named orientation, in meV per formula unit"}, {"quantity": "the polar phase's gap, in eV", "methods_and_checks": ["DFT, from structures that the learned potential PET-MAD proposed. Each semilocal functional has its own relaxations, and any other method is a single point on those of r²SCAN+rVV10. A film is a bulk cell, strained from its own composition's stress-free polar phase. The gap counts a defect's level. The nearest checks against measurements follow. The HSE06 gap, against a film of Hf0.5Zr0.5O2: 6% too high on 1 value (mark 10%). This met our marks."], "agreement": {"margin": 0.03, "all methods": {"on_each_pair's_order": {"agree": 1, "disagree": 0}}, "r²SCAN against r²SCAN+rVV10": {"on_each_pair's_order": {"agree": 1, "disagree": 0}, "mean_difference": 0.03, "mean_absolute_difference_as_percent_of_the_mean_size": 1.0}, "PBEsol against r²SCAN+rVV10": {"on_each_pair's_order": {"agree": 1, "disagree": 0}, "mean_difference": -0.475, "mean_absolute_difference_as_percent_of_the_mean_size": 11.7}, "LDA against r²SCAN+rVV10": {"on_each_pair's_order": {"agree": 1, "disagree": 0}, "mean_difference": -0.47, "mean_absolute_difference_as_percent_of_the_mean_size": 11.5}, "HSE06 against r²SCAN+rVV10": {"on_each_pair's_order": {"agree": 1, "disagree": 0}, "mean_difference": 1.11, "mean_absolute_difference_as_percent_of_the_mean_size": 27.2}}}, {"quantity": "the barrier to uniform reversal by the tetragonal structure, in meV per formula unit"}, {"quantity": "the barrier to uniform reversal across the cation planes, in meV per formula unit"}, {"quantity": "the barrier on the lowest free path found, in meV per formula unit"}, {"quantity": "the polarisation that reverses by the tetragonal structure, in μC/cm²", "methods_and_checks": ["DFT, from structures that the learned potential PET-MAD proposed. Each semilocal functional has its own relaxations, and any other method is a single point on those of r²SCAN+rVV10. A film is a bulk cell, strained from its own composition's stress-free polar phase. The nearest checks against measurements follow, for r²SCAN+rVV10. The polarisation by the tetragonal route, against spontaneous ones inferred from Y-doped HfO2 films: 12% off on 3 values (mark 20%). This met our marks. That polarisation, against √3 times the remanent one of (111) HfO2 films with Ce, Y or Zr: 2.1 times as large on 5 values (mark 20%); the changes are 46% off; 2 of 2 go the right way. This missed our marks. A remanent value counts only the part of a film that is polar and switches."], "agreement": {"margin": 0.3, "all methods": {"on_each_pair's_order": {"agree": 1, "disagree": 0}}, "r²SCAN against r²SCAN+rVV10": {"on_each_pair's_order": {"agree": 1, "disagree": 0}, "mean_difference": -1.8, "mean_absolute_difference_as_percent_of_the_mean_size": 3.3}, "PBEsol against r²SCAN+rVV10": {"on_each_pair's_order": {"agree": 1, "disagree": 0}, "mean_difference": 0.5, "mean_absolute_difference_as_percent_of_the_mean_size": 0.9}, "LDA against r²SCAN+rVV10": {"on_each_pair's_order": {"agree": 1, "disagree": 0}, "mean_difference": 1.8, "mean_absolute_difference_as_percent_of_the_mean_size": 3.3}}}, {"quantity": "the polarisation that reverses across the cation planes, in μC/cm²", "methods_and_checks": ["DFT, from structures that the learned potential PET-MAD proposed. Each semilocal functional has its own relaxations, and any other method is a single point on those of r²SCAN+rVV10. A film is a bulk cell, strained from its own composition's stress-free polar phase. The nearest checks against measurements follow, for r²SCAN+rVV10. The polarisation by the tetragonal route, against spontaneous ones inferred from Y-doped HfO2 films: 12% off on 3 values (mark 20%). This met our marks. That polarisation, against √3 times the remanent one of (111) HfO2 films with Ce, Y or Zr: 2.1 times as large on 5 values (mark 20%); the changes are 46% off; 2 of 2 go the right way. This missed our marks. A remanent value counts only the part of a film that is polar and switches."], "agreement": {"margin": 0.3, "all methods": {"on_each_pair's_order": {"agree": 1, "disagree": 0}}, "r²SCAN against r²SCAN+rVV10": {"on_each_pair's_order": {"agree": 1, "disagree": 0}, "mean_difference": 1.3, "mean_absolute_difference_as_percent_of_the_mean_size": 2.0}, "PBEsol against r²SCAN+rVV10": {"on_each_pair's_order": {"agree": 1, "disagree": 0}, "mean_difference": 0.1, "mean_absolute_difference_as_percent_of_the_mean_size": 0.2}, "LDA against r²SCAN+rVV10": {"on_each_pair's_order": {"agree": 1, "disagree": 0}, "mean_difference": 0.45, "mean_absolute_difference_as_percent_of_the_mean_size": 0.7}}}]}